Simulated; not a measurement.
{"formula": "NbCoCuAl", "space_group": "F-43m", "property": "relaxed structure and formation energy", "method": {"name": "r²SCAN", "program": "dft", "known_error": "On magnetic metals in our tests, it missed measured formation enthalpies by 0.08 eV per atom and volumes by 2% on average. Its competing phases and elements may have used any of our builds. Put on one zero, their energies agreed within 0.13 meV per atom in nine of ten, but about one magnetic run in fifty ended in another state."}, "notes": ["A learned potential took the relaxation's first steps, and DFT finished it. No distortion of lower symmetry was looked for, except any that an order of spins or orbitals brings, so the crystal may be unstable against one.", "The hull is built from a list of measured and predicted phases of these elements, in the same method. Most of those were relaxed by a learned potential and then loosely by DFT, which in a few left the potential's cell as it was.", "In our tests the cohesive energies of 22 transition metals missed by 0.4 eV per atom on average, and a compound carries its elements' errors in proportion.", "Our list of phases has no other structure of this formula, so none was compared.", "r²SCAN puts the magnetic metals Cr, Fe and Co too low in energy beside many of their compounds, so one that has been made can seem unstable, most of all where that element is among its competing phases. In our tests, the formation energies of CoSb, Co₂P, Zr₂Co, HfCo₂, FeGe, FeSi and Cr₃Si lay about 0.1 to 0.2 eV per atom above measured ones, but those of Pt's alloys with Cr or Fe (CrPt₃, FePt, FePt₃ and Fe₃Pt) lay about as far below."], "caution": "Some of these results are doubtful; see the notes after them.", "structure": {"cell": {"a": 5.989}, "sites": [["Nb", "4a", 0, 0, 0], ["Co", "4c", 0.25, 0.25, 0.25], ["Cu", "4d", 0.75, 0.75, 0.75], ["Al", "4b", 0.5, 0.5, 0.5]], "relaxed_in": "r²SCAN", "before_relaxation": {"source": "a calculated one from the Open Quantum Materials Database", "space_group": "F-43m", "cell": {"a": 6.007}, "sites": [["Nb", "4a", 0, 0, 0], ["Co", "4c", 0.25, 0.25, 0.25], ["Cu", "4d", 0.75, 0.75, 0.75], ["Al", "4b", 0.5, 0.5, 0.5]]}}, "values": {"formation_energy_eV_per_atom": -0.257, "energy_above_hull_meV_per_atom": 110, "cohesive_energy_eV_per_atom": 4.92, "band_gap_eV": 0.0, "states_at_fermi_level_per_eV_per_atom": 0.11, "unenhanced_sommerfeld_coefficient_mJ_per_K2_per_mol_of_atoms": 0.25, "density_g_per_cm3": 7.49, "volume_Å3_per_atom": 13.42, "magnetic_order": "antiferromagnetic", "kind_of_order_is_decided_in_this_method": true, "net_moment_μB_per_formula_unit": 0.0, "dimensions_of_bonding": 3, "is_polar": false, "nearest_neighbours_Å": {"Co–Al": 2.59, "Nb–Co": 2.59, "Nb–Cu": 2.59}, "neighbours": {"Nb": "4 Co at 2.59 Å, 4 Cu at 2.59 Å and 6 Al at 2.99 Å", "Co": "4 Nb at 2.59 Å, 4 Al at 2.59 Å and 6 Cu at 2.99 Å", "Cu": "4 Nb at 2.59 Å, 4 Al at 2.59 Å and 6 Co at 2.99 Å", "Al": "4 Co at 2.59 Å, 4 Cu at 2.59 Å and 6 Nb at 2.99 Å"}, "lowest_mixture_of_other_formulas": [{"formula": "Co2NbAl", "space_group": "Fm-3m", "share_of_atoms": 0.5, "formation_energy_eV_per_atom": -0.458, "structure_is_from": "the Materials Project"}, {"formula": "NbCuAl", "space_group": "Cmcm", "share_of_atoms": 0.375, "formation_energy_eV_per_atom": -0.367, "structure_is_from": "our own calculations"}, {"formula": "Cu", "share_of_atoms": 0.125}], "energy_above_that_mixture_meV_per_atom": 110}, "notes_on_the_results": {"notes": ["The states at the Fermi level are averaged over about 0.1 eV. Its bands overlap so little that this average may be what gives it most of them, so they and the Sommerfeld coefficient are only rough.", "The formation energy is relative to bcc Nb, ferromagnetic fcc Co (lower in r²SCAN than its usual form), fcc Cu and fcc Al.", "Only some starts reach its moments, and DFT often gives such a metal moments that the real one lacks, so this one's may not be real.", "In its magnetic order, a distortion shifts atoms by up to 0.01 Å, which is averaged out in the structure that is given.", "It has no gap, as the valence and conduction bands overlap, by at least 0.05 eV."]}, "run_times": {"relaxation_and_ground_state": ["The learned potential PET-OMat, first guess at the structure, which DFT may not use (4 atoms): 10 s on 4 vCPUs (AMD EPYC).", "r²SCAN single point, 14 runs: from 4 s (4 atoms, 432 k-points, light settings) to 27 s (8 atoms, 864 k-points, spin-polarised) on 4 vCPUs (AMD EPYC), summing to 2.4 min.", "r²SCAN relaxation, 4 runs (4 atoms, 9×9×9 k-mesh, spin-polarised, 5 steps): 13 to 17 s each on 4 vCPUs (AMD EPYC), summing to 57 s.", "r²SCAN relaxation (8 atoms, 392 k-points, spin-polarised, 5 steps): 11 s on 16 vCPUs (AMD EPYC).", "r²SCAN single point with band energies, 3 runs (8 atoms, 864 k-points, spin-polarised): from 10 s (bands at 10 k-points) to 31 s (bands at 663 k-points) on 16 vCPUs (AMD EPYC), summing to 64 s.", "Together these used 34 vCPU-minutes."]}}